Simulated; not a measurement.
{"formula": "C13H16I2N4O", "space_group": "P-1", "property": "relaxed structure and formation energy", "method": {"name": "r²SCAN+rVV10", "program": "dft", "known_error": "On molecular and organic crystals with hydrogen in our tests, none with a Hubbard U, it put 14 formation energies 0.1 eV per atom below their measured enthalpies, and made volumes 5% too small, on average. Its competing phases and elements may have used any of our builds. Put on one zero, their energies agreed within 0.13 meV per atom in nine of ten, but about one magnetic run in fifty ended in another state."}, "notes": ["The values with spin–orbit coupling rest on a further run, with no atom moved. All the others leave it out.", "The hull is built from a list of measured and predicted phases of these elements, in the same method. Most of those were relaxed by a learned potential and then loosely by DFT, which in a few left the potential's cell as it was.", "The formation energy leaves out zero-point energy, which matters with so much hydrogen, and in our tests those of compounds rich in N–H bonds lay 0.06 to 0.19 eV per atom below their measured enthalpies.", "The cohesive energy is relative to free atoms, and not to free molecules.", "An organic compound can lie far above the hull and still keep, since its bonds change only over high barriers.", "The groups are judged by their atoms' distances, and leave out bonds to metals.", "A label such as C1 counts that element's sites, in the structure's order.", "The formation energy is relative to graphite, H₂ molecules, O₂ molecules, N₂ molecules and solid I₂.", "Our list of phases has no other structure of this formula, so none was compared.", "In a crystal of molecules, the gap in r²SCAN+rVV10 was typically 35 to 45% narrower than by G₀W₀ in our tests.", "With spin–orbit coupling a gap in r²SCAN+rVV10 is usually too narrow, so it needn't be nearer the real one than the gap without."], "structure": {"cell": {"a": 7.702, "b": 10.423, "c": 10.434, "alpha": 102.4, "beta": 99.58, "gamma": 98.39}, "sites": [["C", "2i", 0.0161, 0.2168, 0.4137], ["C", "2i", 0.0565, 0.915, 0.6568], ["C", "2i", 0.0539, 0.9895, 0.3441], ["C", "2i", 0.0512, 0.7873, 0.9511], ["C", "2i", 0.0717, 0.6556, 0.9197], ["C", "2i", 0.1919, 0.885, 0.0305], ["C", "2i", 0.2287, 0.0294, 0.4163], ["C", "2i", 0.2537, 0.4844, 0.9335], ["C", "2i", 0.2556, 0.3909, 0.5552], ["C", "2i", 0.2936, 0.1604, 0.4864], ["C", "2i", 0.3374, 0.0641, 0.7896], ["C", "2i", 0.3533, 0.8494, 0.0798], ["C", "2i", 0.3662, 0.7147, 0.0476], ["H", "2i", 0.004, 0.886, 0.2915], ["H", "2i", 0.0312, 0.4254, 0.145], ["H", "2i", 0.061, 0.704, 0.5816], ["H", "2i", 0.0768, 0.1902, 0.0889], ["H", "2i", 0.1285, 0.4206, 0.8754], ["H", "2i", 0.1801, 0.9895, 0.0554], ["H", "2i", 0.1605, 0.4244, 0.6157], ["H", "2i", 0.269, 0.4507, 0.482], ["H", "2i", 0.2969, 0.8599, 0.717], ["H", "2i", 0.2974, 0.4532, 0.0252], ["H", "2i", 0.3137, 0.9553, 0.4181], ["H", "2i", 0.3561, 0.4813, 0.8726], ["H", "2i", 0.3863, 0.3979, 0.6174], ["H", "2i", 0.429, 0.1984, 0.5441], ["H", "2i", 0.4858, 0.6804, 0.0833], ["H", "2i", 0.4647, 0.0445, 0.1728], ["O", "2i", 0.2843, 0.1699, 0.8009], ["N", "2i", 0.1855, 0.2505, 0.4837], ["N", "2i", 0.2276, 0.6232, 0.9692], ["N", "2i", 0.2345, 0.9407, 0.7213], ["N", "2i", 0.4916, 0.949, 0.1573], ["I", "2i", 0.2204, 0.6575, 0.3303], ["I", "2i", 0.4549, 0.2855, 0.2301]], "relaxed_in": "r²SCAN+rVV10", "before_relaxation": {"source": "a measured one from the Crystallography Open Database", "space_group": "P-1", "cell": {"a": 7.744, "b": 10.464, "c": 10.683, "alpha": 101.42, "beta": 100.55, "gamma": 99.28}, "sites": [["C", "2i", 0.0234, 0.2198, 0.4165], ["C", "2i", 0.0523, 0.9102, 0.6519], ["C", "2i", 0.0549, 0.9938, 0.3479], ["C", "2i", 0.0565, 0.79, 0.9472], ["C", "2i", 0.0759, 0.6597, 0.9191], ["C", "2i", 0.1961, 0.8873, 0.0284], ["C", "2i", 0.2321, 0.0335, 0.4174], ["C", "2i", 0.2541, 0.4896, 0.9405], ["C", "2i", 0.2703, 0.3942, 0.5544], ["C", "2i", 0.3008, 0.1634, 0.485], ["C", "2i", 0.3373, 0.0577, 0.7842], ["C", "2i", 0.3552, 0.853, 0.0821], ["C", "2i", 0.3672, 0.7203, 0.0531], ["H", "2i", 0.0085, 0.9058, 0.3024], ["H", "2i", 0.0167, 0.4062, 0.1366], ["H", "2i", 0.0457, 0.7152, 0.5839], ["H", "2i", 0.0502, 0.1875, 0.0882], ["H", "2i", 0.1424, 0.4326, 0.8916], ["H", "2i", 0.1839, 0.9756, 0.0472], ["H", "2i", 0.1941, 0.4238, 0.6107], ["H", "2i", 0.2773, 0.4488, 0.4924], ["H", "2i", 0.282, 0.877, 0.715], ["H", "2i", 0.2925, 0.4621, 0.0199], ["H", "2i", 0.3053, 0.9713, 0.4183], ["H", "2i", 0.3432, 0.4837, 0.889], ["H", "2i", 0.3882, 0.4009, 0.6059], ["H", "2i", 0.4195, 0.189, 0.5315], ["H", "2i", 0.471, 0.6947, 0.0894], ["H", "2i", 0.473, 0.03, 0.173], ["O", "2i", 0.285, 0.1625, 0.796], ["N", "2i", 0.1948, 0.2532, 0.4833], ["N", "2i", 0.23, 0.6283, 0.9728], ["N", "2i", 0.233, 0.936, 0.7153], ["N", "2i", 0.4921, 0.9538, 0.1623], ["I", "2i", 0.2068, 0.6586, 0.3288], ["I", "2i", 0.4556, 0.2865, 0.2271]]}}, "values": {"formation_energy_eV_per_atom": -0.147, "energy_above_hull_meV_per_atom": 191, "cohesive_energy_eV_per_atom": 4.66, "band_gap_eV": 2.07, "gap_is_direct": true, "least_direct_gap_eV": 2.07, "density_g_per_cm3": 2.09, "volume_Å3_per_atom": 11.0, "magnetic_order": "none", "formation_energy_with_spin_orbit_eV_per_atom": -0.146, "band_gap_with_spin_orbit_eV": 1.92, "least_direct_gap_with_spin_orbit_eV": 1.92, "covalent_groups_of_non_metals_per_formula_unit": {"C13H16N4O": 1}, "dimensions_of_bonding": 0, "is_polar": false, "nearest_neighbours_Å": {"H–N": 1.02, "C–H": 1.07, "C–O": 1.22, "C–N": 1.34, "H–I": 2.47}, "neighbours": {"C1, C5, C10 and C13": "1 H at 1.07 to 1.09 Å, 1 N at 1.34 to 1.35 Å and 1 C at 1.38 to 1.39 Å (N–C–C 119 to 121°)", "C2 and C12": "1 N at 1.38 Å and 2 C at 1.39 to 1.40 Å", "C3, C4, C6 and C7": "1 H at 1.08 to 1.09 Å and 2 C at 1.38 to 1.40 Å (C–C–C 119 to 121°)", "C8 and C9": "3 H at 1.09 Å and 1 N at 1.47 Å", "C11": "1 O at 1.22 Å and 2 N at 1.38 Å", "H1, H2, H3, H4, H5, H6, H7, H8, H10, H11, H12, H13, H14 and H15": "1 C at 1.07 to 1.09 Å", "H9": "1 N at 1.02 Å, facing 1 I at 2.67 Å (N–H···I 160°)", "H16": "1 N at 1.03 Å, facing 1 I at 2.47 Å (N–H···I 170°)", "O": "1 C at 1.22 Å", "N1 and N2": "3 C at 1.34 to 1.47 Å", "N3 and N4": "1 H at 1.02 to 1.03 Å and 2 C at 1.38 Å (C–N–C 127°)", "I1": "2 H at 2.78 and 2.84 Å (143° apart)", "I2": "1 H at 2.47 Å"}, "lowest_mixture_of_other_formulas": [{"formula": "C", "share_of_atoms": 0.361}, {"formula": "NH4I", "space_group": "P4/nmm", "share_of_atoms": 0.333, "formation_energy_eV_per_atom": -0.499, "structure_is_from": "the Materials Project"}, {"formula": "NH3·H2O", "space_group": "Pbca", "share_of_atoms": 0.194, "formation_energy_eV_per_atom": -0.675}, {"formula": "NH3", "space_group": "P2_13", "share_of_atoms": 0.111, "formation_energy_eV_per_atom": -0.365, "structure_is_from": "the Materials Project"}], "energy_above_that_mixture_meV_per_atom": 191}, "measured": ["Measured at 100 K: a = 7.744 Å, b = 10.464 Å, c = 10.683 Å, α = 101.42°, β = 100.55° and γ = 99.28° (Reddy et al., Crystal Growth & Design, 2006; COD 4504808). The relaxed volume is 3.0% smaller. In the measured cell, the relaxed fractional coordinates put every atom but H within 0.12 Å of its measured place, and every H within 0.28 Å. A measured place of H is often rough, above all where it was found with X-rays, which hardly see H and put it too near the atom that it is bonded to."], "notes_on_the_results": {"notes": ["DFT reaches this structure both by itself and after a learned potential has taken the relaxation's first steps. No distortion of lower symmetry was looked for, except any that an order of spins or orbitals brings, so the crystal may be unstable against one.", "The strongest bonds, judged by their lengths, form separate C₁₃H₁₆ON₄ groups and single I atoms, and the shortest contact between those is H–H at 2.30 Å. That joins two of one kind of part, and not parts of different kinds. Between atoms other than H it is C–O at 3.27 Å.", "No moments survive from a start with parallel spins.", "The band gap is direct, at a point near k = (0.25, 0.2, −0.01). Here k is in the reciprocal axes of the conventional cell."]}, "run_times": {"relaxation_and_ground_state": ["The learned potential PET-MAD, first guess at the structure, which DFT may not use (72 atoms): 2.4 min on 4 vCPUs (AMD EPYC).", "r²SCAN+rVV10 single point, 3 runs (72 atoms, 12 k-points): from 7 s to 21 s (spin-polarised) on 16 vCPUs (Intel Xeon), summing to 42 s.", "r²SCAN+rVV10 relaxation, 4 runs (72 atoms): from 18 s (12 k-points, 2 steps) to 69 s (12 k-points, 14 steps) on 16 vCPUs (Intel Xeon), summing to 3.0 min.", "r²SCAN+rVV10 single point with band energies, 3 runs (72 atoms, 12 k-points): from 21 s (bands at 31 k-points) to 52 s (bands at 70 k-points) on 16 vCPUs (Intel Xeon), summing to 99 s.", "r²SCAN+rVV10+SOC single point with band energies, 2 runs (72 atoms, 12 k-points): 44 s (with a search for the band edges over many further k-points) and 69 s (bands at 15 k-points) on 16 vCPUs (Intel Xeon).", "Together these used 2.1 vCPU-hours."]}}